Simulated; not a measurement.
{"formula": "Mg2MnB6", "space_group": "Pbam", "property": "plasma frequency and Fermi velocity", "method": {"name": "r²SCAN", "program": "The DFT code and BoltzTraP2 26.3.1", "known_error": "In our tests on 28 metals, its plasma frequencies missed the measured ones by 13% in the median and were mostly too high, most of all in the magnets Fe and FeSn, at 1.7 and 2.6 times the measured."}, "notes": ["BoltzTraP2 interpolated the bands from 296 irreducible k-points. The sums over the Fermi surface are at 300 K, without spin–orbit coupling. The plasma frequency is Drude's, unscreened. All electrons are taken to have one mean free path λ, which isn't calculated. Correlations that make electrons heavier are left out.", "These are the figures of the magnetic order that is given, and can change much with that order.", "The remaining notes are on the crystal's structure and ground state.", "r²SCAN can give a metal moments that are too large, or that the real one lacks, and can choose the wrong order."], "caution": "Some of these results are doubtful; see the notes after them.", "structure": {"cell": {"a": 8.849, "b": 11.067, "c": 3.292}, "sites": [["Mg", "4g", 0.0559, 0.1288, 0], ["Mg", "4g", 0.1754, 0.4142, 0], ["Mn", "4g", 0.1421, 0.681, 0], ["B", "4h", 0.0186, 0.2886, 0.5], ["B", "4h", 0.0551, 0.5652, 0.5], ["B", "4h", 0.095, 0.9741, 0.5], ["B", "4h", 0.1306, 0.8186, 0.5], ["B", "4h", 0.2046, 0.2383, 0.5], ["B", "4h", 0.2455, 0.0795, 0.5]], "relaxed_in": "r²SCAN", "starting_structure": "a calculated one from the Open Quantum Materials Database"}, "values": {"plasma_frequency_eV": 2.89, "rms_fermi_velocity_1e5_m_per_s": 5.49, "resistivity_times_mean_free_path_1e-16_ohm_m2": 32.9, "lowest_plasma_frequency_eV": 0.58, "highest_plasma_frequency_eV": 4.88, "resistivity_times_mean_free_path_along_best_axis_1e-16_ohm_m2": 11.7, "resistivity_times_mean_free_path_along_worst_axis_1e-16_ohm_m2": 640}, "ground_state": {"method": "r²SCAN", "program": "dft", "energy_above_hull_meV_per_atom": 0, "magnetic_order": "antiferromagnetic"}, "notes_on_the_results": {"notes": ["The plasma frequency is 4.88 eV along c, 0.94 along b and 0.58 along a, with a root mean square of 2.89. On their own k-mesh, these sums have 0.095 states per eV and atom at the Fermi level.", "The resistivity times λ is 11.7 × 10⁻¹⁶ Ω m² along c, 246 along b and 640 along a, with a harmonic mean of 32.9.", "Its free electrons move almost only along one direction. Such a metal often opens a gap by a Peierls distortion, which needs a larger cell or less symmetry than the relaxation allows."]}, "run_times": {"this_property": ["r²SCAN single point with band energies, 5 runs (36 atoms, 264 k-points, spin-polarised): from 63 s (bands at 56 k-points) to 7.5 min (bands at 320 k-points) on 16 vCPUs, summing to 14 min.", "BoltzTraP2, band interpolation and Boltzmann transport, 3 runs (36 atoms, 14 bands): from 5 s (56 irreducible k-points) to 7 s (296 irreducible k-points) on 4 vCPUs (AMD EPYC), summing to 18 s.", "Together these used 3.9 vCPU-hours."]}}